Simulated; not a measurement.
{"formula": "VMn2NiP2", "space_group": "Pmc2_1", "property": "surface energy and work function", "of": {"face": "(0 0 1)", "terminations": ["half a plane of V, with Mn at 0.63 Å beneath it as cut", "half a plane of V, with Mn at 0.37 Å beneath it as cut"]}, "method": {"name": "r²SCAN on a slab", "program": "dft", "known_error": "In our r²SCAN tests on four faces of Fe and Ni, work functions were 0.25 to 1.0 eV too low, and Fe's mean surface energy matched measurement; other magnets' are untested."}, "notes": ["The slab was started in the crystal's magnetic order, and no other was tried at the face.", "The surface stress is rough: in our test on one face of a metal, it went from 0.8 to 1.9 N/m with the mesh and the thickness.", "The moments are sizes, for each element's outermost atoms, however deep those lie. Each is within a sphere whose radius is about 0.4 of its atom's shortest bond, so a change in that bond at the face changes the value by that alone.", "The cut leaves half of one plane on each side, and a face that ends in a whole plane can have very different values.", "The slab's two sides differ, so its energy and stress are their means, and any pair of numbers is in the order of the terminations.", "The slab is bare and stoichiometric. A learned potential (PET-OMat) chose its cut and starting positions, from which r²SCAN relaxed it, with its middle held. A reconstruction may have been missed, and no other thickness was tried.", "The remaining notes are on the crystal's structure and ground state.", "A non-collinear magnetic order, of which none was calculated, may be lower.", "r²SCAN can give a metal moments that are too large, or that the real one lacks, and can choose the wrong order.", "r²SCAN's large moments on Mn made several metals' volumes over 5% too large in our tests."], "caution": "The crystal's structure or ground state is in some doubt; see the notes after the results.", "structure": {"cell": {"a": 3.563, "b": 6.868, "c": 5.994}, "sites": [["V", "2a", 0, 0.0779, 0], ["Mn", "2a", 0, 0.3097, 0.3953], ["Mn", "2b", 0.5, 0.4231, 0.0623], ["Ni", "2b", 0.5, 0.1801, 0.6742], ["P", "2a", 0, 0.3718, 0.7697], ["P", "2b", 0.5, 0.1224, 0.2967]], "relaxed_in": "r²SCAN", "starting_structure": "a calculated one, made by putting other elements into a structure from the Materials Project or the Crystallography Open Database and relaxing it with the learned potential PET-OMat", "slab": {"atoms": 96, "thickness_A": 12.0, "surface_cell": {"a": 7.13, "b": 13.74, "gamma": 89.5}}}, "values": {"mean_surface_energy_J_per_m2": 1.82, "work_function_eV": [3.5, 3.8], "mean_tensile_surface_stress_averaged_over_directions_N_per_m": -0.3, "outer_atoms_move_out_from_slab_middle_A": [{"V": -0.34}, {"V": -0.22}], "moment_within_spheres_of_topmost_atoms_μB": [{"V": 1.93, "Mn": 3.67}, {"V": 2.21, "Mn": 3.75}], "their_moment_within_spheres_in_the_crystal_μB": [{"V": 1.53, "Mn": 2.26}, {"V": 1.53, "Mn": 3.53}]}, "ground_state": {"method": "r²SCAN", "program": "dft", "energy_above_hull_meV_per_atom": 16, "magnetic_order": "antiferromagnetic"}, "notes_on_the_results": {"notes": ["The cut breaks 12.3 Mn–Ni (2.58 to 2.86 Å), 12.3 Mn–P (2.28 to 2.55 Å), 10.2 V–P (2.45 to 2.57 Å), 8.2 Mn–Mn (2.73 to 2.76 Å), 8.2 V–Mn (2.74 to 3.00 Å), 8.2 V–Ni (2.70 to 2.77 Å), 4.1 Ni–P (2.30 Å) and 4.1 V–V (3.18 Å) bonds per nm², for the two new faces together.", "Another cut of this face gives 1.8 J/m², as the mean of its two sides.", "The remaining notes are on the crystal's structure and ground state.", "In its magnetic order, a distortion strains the crystal by up to 0.4% and shifts atoms by up to 0.04 Å, which is averaged out in the structure that is given.", "The ground state's bands, in r²SCAN, touch or overlap only slightly, and that functional can close a real gap."]}, "run_times": {"this_property": ["The learned potential PET-OMat, first guess at the structure, which DFT may not use (24 atoms): 12 s on 4 vCPUs (AMD EPYC).", "The learned potential PET-OMat, screening and relaxations of candidate slabs, 3 runs (at most 96 atoms): from 96 s (1 face) to 4.1 min (11 faces) on 16 vCPUs (AMD EPYC), summing to 7.8 min.", "r²SCAN relaxation in a fixed cell, 3 runs (spin-polarised, cell with vacuum): from 11 min (48 atoms, 36 k-points, 8 steps) to 18 min (96 atoms, 18 k-points, 6 steps) on 16 vCPUs (Intel Xeon), summing to 43 min.", "r²SCAN single point, 6 runs (spin-polarised): from 1.8 min (48 atoms, 352 k-points) to 22 min (72 atoms, 48 k-points, cell with vacuum) on 16 vCPUs, summing to 40 min.", "r²SCAN relaxation in a fixed cell (48 atoms, 42 k-points, spin-polarised, cell with vacuum, 7 steps): 4.0 min on 16 vCPUs (AMD EPYC).", "r²SCAN single point, 2 runs (spin-polarised): 2.1 min (48 atoms, 80 k-points, cell with vacuum) and 2.4 min (24 atoms, 800 k-points) on 16 vCPUs (AMD EPYC).", "Together these used 27 vCPU-hours.", "These runs were for 4 cuts of its faces together."]}}